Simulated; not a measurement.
{"formula": "Cr8Ir", "space_group": "I4/mmm", "property": "relaxed structure and formation energy", "method": {"name": "r²SCAN", "program": "dft", "known_error": "On magnetic metals in our tests, it missed measured formation enthalpies by 0.08 eV per atom and volumes by 2% on average. Its competing phases and elements may have used any of our builds. Put on one zero, their energies agreed within 0.13 meV per atom in nine of ten, but about one magnetic run in fifty ended in another state."}, "notes": ["A learned potential took the relaxation's first steps, and DFT finished it. No distortion of lower symmetry was looked for, except any that an order of spins or orbitals brings, so the crystal may be unstable against one.", "The values with spin–orbit coupling rest on a further run, with no atom moved and the spins started along c. All the others leave it out.", "The hull is built from a list of measured and predicted phases of these elements, in the same method. Most of those were relaxed by a learned potential and then loosely by DFT, which in a few left the potential's cell as it was.", "In our tests the cohesive energies of 22 transition metals missed by 0.4 eV per atom on average, and a compound carries its elements' errors in proportion.", "The states at the Fermi level are averaged over about 0.1 eV.", "A label such as Cr1 counts that element's sites, in the structure's order.", "The formation energy is relative to antiferromagnetic bcc Cr and fcc Ir.", "Our list of phases has no other structure of this formula, so none was compared.", "r²SCAN puts the magnetic metals Cr, Fe and Co too low in energy beside many of their compounds, so one that has been made can seem unstable, most of all where that element is among its competing phases. In our tests, the formation energies of CoSb, Co₂P, Zr₂Co, HfCo₂, FeGe, FeSi and Cr₃Si lay about 0.1 to 0.2 eV per atom above measured ones, but those of Pt's alloys with Cr or Fe (CrPt₃, FePt, FePt₃ and Fe₃Pt) lay about as far below.", "r²SCAN can give a metal moments that are too large, or that the real one lacks, and can choose the wrong order.", "r²SCAN's large moments on Cr made several metals' volumes over 5% too large in our tests."], "values": {"formation_energy_eV_per_atom": 0.005, "energy_above_hull_meV_per_atom": 61, "cohesive_energy_eV_per_atom": 3.89, "band_gap_eV": 0.0, "states_at_fermi_level_per_eV_per_atom": 0.81, "unenhanced_sommerfeld_coefficient_mJ_per_K2_per_mol_of_atoms": 1.91, "density_g_per_cm3": 8.51, "volume_Å3_per_atom": 13.18, "magnetic_order": "antiferromagnetic", "kind_of_order_is_decided_in_this_method": true, "net_moment_μB_per_formula_unit": 0.0, "formation_energy_with_spin_orbit_eV_per_atom": 0.004, "band_gap_with_spin_orbit_eV": 0.0, "states_at_fermi_level_with_spin_orbit_per_eV_per_atom": 0.67, "dimensions_of_bonding": 3, "is_polar": false, "nearest_neighbours_Å": {"Cr–Cr": 2.5, "Cr–Ir": 2.61}, "neighbours": {"Cr1": "12 Cr (6 at 2.50 to 2.57 and 6 at 2.94 to 3.04 Å) and 2 Ir at 2.61 Å", "Cr2": "13 Cr (8 at 2.57 to 2.59 and 5 at 2.94 to 3.00 Å) and 1 Ir at 2.96 Å", "Ir": "12 Cr (8 at 2.61 and 4 at 2.96 Å) and 2 Ir at 2.98 Å"}, "lowest_mixture_of_other_formulas": [{"formula": "Cr", "share_of_atoms": 0.778}, {"formula": "CrIr", "space_group": "Pmma", "share_of_atoms": 0.222, "formation_energy_eV_per_atom": -0.249, "structure_is_by_analogy": true}], "energy_above_that_mixture_meV_per_atom": 61}, "structure": {"cell": {"a": 8.928, "c": 2.976}, "sites": [["Cr", "8h", 0.3298, 0.3298, 0], ["Cr", "8i", 0.332, 0, 0], ["Ir", "2a", 0, 0, 0]], "relaxed_in": "r²SCAN", "before_relaxation": {"source": "a calculated one from the Alexandria database", "space_group": "I4/mmm", "cell": {"a": 8.666, "c": 2.876}, "sites": [["Cr", "8h", 0.325, 0.325, 0], ["Cr", "8i", 0.3349, 0, 0], ["Ir", "2a", 0, 0, 0]]}}, "run_times": {"relaxation_and_ground_state": ["The learned potential PET-OMat, first guess at the structure, which DFT may not use (9 atoms): 9 s on 4 vCPUs (AMD EPYC).", "r²SCAN single point, 47 runs: from 5 s (9 atoms, 81 k-points, spin-polarised) to 8.0 min (9 atoms, 648 k-points, spin-polarised, light settings) on 4 vCPUs, summing to 55 min.", "r²SCAN relaxation, 6 runs: from 10 s (9 atoms, 375 k-points, 6 steps) to 1.9 min (18 atoms, 162 k-points, spin-polarised, 7 steps) on 4 vCPUs, summing to 4.0 min.", "r²SCAN single point, 3 runs (9 atoms, spin-polarised): from 62 s (81 k-points) to 3.4 min (648 k-points, light settings) on 4 vCPUs (Intel Xeon), summing to 7.4 min.", "r²SCAN single point with band energies (18 atoms, 352 k-points, bands at 106 k-points, spin-polarised): 56 s on 4 vCPUs (AMD EPYC 9R45).", "r²SCAN single point with density of states (18 atoms, 108 k-points, 864-point k-mesh for the density of states, spin-polarised): 33 s on 4 vCPUs (Intel Xeon 6975P-C).", "r²SCAN+SOC single point with density of states (18 atoms, 108 k-points, 864-point k-mesh for the density of states): 90 s on 16 vCPUs (AMD EPYC).", "Together these used 5.0 vCPU-hours."]}}